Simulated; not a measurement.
{"formula": "Zr2CoCuZn", "space_group": "P2_1/m", "property": "magnetic moments under pressure", "method": {"name": "r²SCAN, from cells of slightly less and more volume with the shape and atoms relaxed, at 0 K", "program": "dft", "known_error": "In our tests of r²SCAN on three strongly magnetic metals, the net moment's fall with pressure was within 12% of the measured one in two of them, but three times too small in YFe₂, and in 29 crystals whose d ln m/d ln V was 1 or more, another meta-GGA found no magnetic order in half, and typically differed by a factor of two in the rest."}, "notes": ["The remaining notes are on the crystal's structure and ground state.", "r²SCAN puts the magnetic metals Cr, Fe and Co too low in energy beside many of their compounds, so one that has been made can seem unstable, most of all where that element is among its competing phases.", "r²SCAN can give a metal moments that are too large, or that the real one lacks, and can choose the wrong order."], "values": {"log_moment_slope_with_log_volume": 4.25, "hydrostatic_bulk_modulus_GPa": 114}, "structure": {"cell": {"a": 5.951, "b": 4.097, "c": 7.05, "beta": 109.1}, "sites": [["Zr", "2e", 0.0242, 0.25, 0.2083], ["Zr", "2e", 0.6321, 0.25, 0.4033], ["Co", "2e", 0.1068, 0.25, 0.6062], ["Cu", "2e", 0.6735, 0.25, 0.814], ["Zn", "2e", 0.3492, 0.25, 0.9635]], "relaxed_in": "r²SCAN", "starting_structure": "a calculated one from the Alexandria database"}, "ground_state": {"method": "r²SCAN", "program": "dft", "energy_above_hull_meV_per_atom": 92, "magnetic_order": "antiferromagnetic"}, "notes_on_the_results": {"notes": ["With 2% less and more volume (steps of 0.02 in ln V), and the shape and atoms relaxed, in the same magnetic order, the pressure changes by +2.39 and −2.19 GPa, which is a bulk modulus of 114 GPa. Each 1% of volume changes a by 0.57%, b by 0.17% and c by 0.24%, and the angles too.", "The integral of the spin density's size, which is 0.27 μB per atom, changes by −9.01% when squeezed and by +7.98% when stretched, so d ln m/d ln V is 4.25."]}, "run_times": {"this_property": ["r²SCAN relaxation in a fixed cell, 9 runs (10 atoms, 504 k-points, spin-polarised): from 92 s to 5.5 min (both of those: 2 steps) on 16 vCPUs (Intel Xeon), summing to 29 min."]}}